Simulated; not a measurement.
{"formula": "CuVO3", "space_group": "Cm", "property": "refractive index and optical absorption", "method": {"name": "r²SCAN by independent particles, moved to HSE06's gap, without excitons, local fields, phonons or spin–orbit coupling", "program": "dft", "known_error": "In our tests on 54 crystals with direct gaps over 1.2 eV, it missed the refractive index measured below the gap by 3% on average, while Abbe numbers were about a quarter too high, and absorption near the edge was often only half the measured."}, "notes": ["The onsets share the error of HSE06's gap. In our tests on nine compounds of Cu with an early transition metal, HSE06 was usually too wide, by 0.3 eV on average, and in two such oxides of Ag it was within 0.25.", "Coordinates of k are in the reciprocal axes of the conventional cell.", "The remaining notes are on the crystal's structure and ground state.", "r²SCAN binds monovalent Cu in oxides too weakly against divalent Cu and the metal, by about 0.1 eV for each Cu atom in our test against measurement. So it makes Cu₂O unstable against CuO and Cu, though the real one is stable.", "r²SCAN puts Cu's and Ag's filled d levels too high, so such a compound's gap is typically 0.8 to 1.5 eV too narrow, and can close."], "caution": "Some of these results are doubtful; see the notes after them.", "structure": {"cell": {"a": 10.752, "b": 3.154, "c": 4.586, "beta": 110.37}, "sites": [["Cu", "2a", 0, 0, 0], ["V", "2a", 0.3313, 0, 0.3784], ["O", "2a", 0.1842, 0, 0.1037], ["O", "2a", 0.4471, 0, 0.2086], ["O", "2a", 0.853, 0, 0.5942]], "relaxed_in": "r²SCAN", "starting_structure": "a calculated one from the Materials Project"}, "values": {"refractive_index_at_long_wavelengths": 2.55, "electronic_permittivity": 6.48, "refractive_index_at_589_nm": 3.6, "refractive_index_at_589_nm_by_polarisation": {"along c": 3.03, "along b": 3.44, "perpendicular to the bc plane": 4.23}, "birefringence_at_long_wavelengths": 0.512, "birefringence_at_589_nm": 1.193, "abbe_number": null, "onset_of_direct_absorption_at_1_per_μm_eV": 2.15, "onset_above_band_gap_eV": 0.2, "onset_of_direct_absorption_at_10_per_μm_eV": 2.17, "direct_absorption_at_589_nm_per_μm": 0, "efficiency_of_an_ideal_solar_cell_0.5_μm_thick_by_direct_absorption_percent": 17.4}, "ground_state": {"method": "r²SCAN", "program": "dft", "energy_above_hull_meV_per_atom": 49, "magnetic_order": "none"}, "notes_on_the_results": {"notes": ["Every transition is moved up by 0.96 eV, which makes the least direct gap 2.15 eV, as in HSE06. The band gap in HSE06 is 1.95 eV, and without phonons nothing is absorbed between the two.", "The transition across r²SCAN's least direct gap, at a point near k = (0.53, 0.39, −0.32), is weak: its Kane energy 2|p|²/m is 0.33 eV, as a mean over polarisations. No transition at that point up to 3.0 eV higher has a mean Kane energy of 1 eV. But absorption is strong just above that gap, so the transition across the least direct gap doesn't describe the edge.", "Up to 9 eV, the mean ε₂, smoothed by 0.1 eV, has peaks of 7.3 at 2.3 eV, 9.7 at 3.1 eV, 5.2 at 4.9 eV and 3.4 at 8.0 eV.", "The mean index doesn't rise from 656 nm to 486, where it is 3.07 and 2.85, so it has no Abbe number.", "Sunlight (AM1.5G) offers 15.8 mA/cm² above the band gap of 1.95 eV, of which a film 500 nm thick on a mirror, with no reflection at its front, absorbs 11.6 by direct transitions. With only the radiative loss of a perfect absorber with that gap, a film's efficiency would be 17.4%.", "Spin–orbit coupling, which is left out, narrows the band gap by 0.06 eV, and may move the onsets by as much. The absorption at 589 nm could then be much stronger.", "The remaining notes are on the crystal's structure and ground state.", "The crystal lies 49 meV per atom above another structure of this formula, one from the Materials Project in space group R-3."]}, "run_times": {"this_property": ["HSE06 single point with band energies (5 atoms, 243 k-points, bands at 9 k-points): 17 s on 16 vCPUs (AMD EPYC).", "r²SCAN single point with independent-particle optics (5 atoms, 243 k-points, 47 bands, k·p interpolation between the k-points): 31 s on 4 vCPUs (AMD EPYC).", "r²SCAN single point with independent-particle optics (5 atoms, 243 k-points, 1 k-point for the optics, 13 empty bands): 15 s on 4 vCPUs (AMD EPYC).", "Together these used 7.6 vCPU-minutes."]}}